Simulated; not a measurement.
{"formula": "MgRuSi", "space_group": "Pnma", "property": "orbital make-up of the electronic states", "method": {"name": "r²SCAN, with Löwdin's projections of the states", "program": "our DFT code", "known_error": "In our tests on 61 crystals, our DFT code and VASP agreed within 0.05 eV on a centre and 1 point on a share nine times in ten, but another choice of orbitals often changes a share by 10 to 60% of itself, and typically moves a centre by 0.1 eV, or by 0.3 for an early metal's d and 0.7 for a metal's p."}, "notes": ["Our DFT code projects the states on free atoms' orbitals, made orthogonal by Löwdin's method, and our own script averages over energy, so counts and shares are approximate.", "A shell's centre is the mean energy of the middle 80% of its filled states, over all its element's atoms, and its marks are the means around their 10% and 90% points. Its count includes its share of the bonds, so a formally empty shell has one too.", "Energies are from the Fermi level, and states are counted down to −12 eV, or −17 for Si 3p. A shell may have gaps between its marks, so its centre is a mean and needn't be a level. Weight in a distant band can pull a mark far out, and the centre too.", "Densities of states are of both spins, and are converged to about 5%, except beside narrow peaks and in dips. Those at the Fermi level are averaged over about 0.1 eV, so beside a steep edge they take in its tail.", "The rest of the states lies in shells that aren't named, such as most elements' outer s, or in no orbital, as between the atoms. Most metals' empty p shells aren't projected on, so their neighbours' counts and shares take in part of that weight."], "values": {"filled_shells": {"Ru 4d": {"electrons_per_atom": 7.8, "centre_eV": -2.43, "lower_mark_eV": -4.9, "upper_mark_eV": -0.7}, "Si 3p": {"electrons_per_atom": 3.1, "centre_eV": -3.65, "lower_mark_eV": -5.4, "upper_mark_eV": -1.1}}, "states_at_the_fermi_level_per_eV_per_atom": 0.36, "mean_states_per_eV_per_atom_in_ranges_from_the_fermi_level": {"−1.5 to 0 eV": 0.7, "−0.3 to 0 eV": 0.39, "0 to 0.3 eV": 0.27, "0 to 1.5 eV": 0.33}, "shares_at_the_fermi_level_percent": {"Ru 4d": 53, "Si 3p": 25, "the rest": 22}, "states_at_the_fermi_level_per_eV_per_atom_of_its_element": {"Ru 4d": 0.58, "Si 3p": 0.27}}, "structure": {"cell": {"a": 6.685, "b": 3.978, "c": 6.909}, "sites": [["Mg", "4c", 0.0092, 0.25, 0.1681], ["Ru", "4c", 0.1551, 0.25, 0.5557], ["Si", "4c", 0.3003, 0.25, 0.8745]], "relaxed_in": "r²SCAN", "starting_structure": "a calculated one from the Open Quantum Materials Database"}, "ground_state": {"method": "r²SCAN", "program": "our DFT code", "energy_above_hull_meV_per_atom": 0, "magnetic_order": "none"}, "notes_on_the_results": {"notes": ["Within 1.5 eV of the Fermi level the density of states, per eV and atom and averaged over about 0.1 eV, is highest (1.04) at the lower end of that range. Within 1.5 eV of the Fermi level it is lowest (0.21) at the upper end of that range."]}, "run_times": {"this_property": ["Our DFT code, r²SCAN single point with density of states (12 atoms, 270 k-points, 1,700-point k-mesh for the density of states): 25 s on 16 vCPUs (AMD EPYC)."]}}